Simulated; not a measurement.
{"molecule": "TiF3", "what": "How titanium trifluoride ionises, takes up an electron and breaks into ions, in the gas", "formula": "F3Ti", "about": "Each species is calculated as one molecule in vacuum, in its lowest form found. Molecules are chosen to fill series, and some have never been made.", "series": ["The ions of MF3, in the gas", "The ions of TiF2X, in the gas", "The ions of TiX3, in the gas", "The ions of TiH₃₋ₙFₙ, in the gas", "The ions of TiMe₃₋ₙFₙ, in the gas", "The ions of TiFₙ, in the gas", "The ions of TiF₃₋ₙClₙ, in the gas", "The ions of TiF₃₋ₙ(NH2)ₙ, in the gas", "The ions of TiF₃₋ₙ(NMe2)ₙ, in the gas", "The ions of TiF₃₋ₙ(OH)ₙ, in the gas", "Ions by the loss of F from MF3, in the gas", "Ions by the loss of F from TiF2X, in the gas", "Ions by the loss of X from TiF2X, in the gas", "Ions by the loss of X from TiX3, in the gas", "Ions by the loss of F from TiH₃₋ₙFₙ, in the gas", "Ions by the loss of F from TiFₙ, in the gas", "Ions by the loss of F from TiF₃₋ₙClₙ, in the gas", "Ions by the loss of F from TiF₃₋ₙ(NMe2)ₙ, in the gas", "Ions by the loss of F from TiF₃₋ₙ(OH)ₙ, in the gas"], "method": {"program": "PySCF 2.15.1, with density fitting. Our own code converges most of its orbitals, by direct minimisation, moves the atoms, and does some of its sums in a faster order.", "structures": "Relaxed in ωB97X-D3(BJ) and def2-TZVP (def2-SVP on C and H past 12 atoms), with core potentials beyond Kr, and with diffuse s and p functions for an anion. Differences of its forces gave the harmonic vibrations. Hirshfeld's charges and spins rest on spherical, spin-restricted Hartree–Fock atoms in their ground configurations, with fractional fillings.", "search": "A neutral's shapes, conformers and spins were searched with the learned potential OrbMol-v2, and then with DFT. Each ion was relaxed in its likely spins, first in def2-SVP, from the neutral's structure, from forms that the potential proposed and, with up to 8 atoms, from stretched and bent ones. It's the lowest form that any start reached, even if its bonds changed. Other isomers weren't searched for, and may lie lower.", "energies": "Differences of single points on those structures, with all electrons and scalar relativity (X2C), in x2c-TZVPPall with diffuse s, p and d functions (on H, x2c-TZVPall with a diffuse s). Each electronic state is the lowest found in ωB97X-D3(BJ), and the other methods start from it. Open shells are unrestricted, and so is a singlet where that was found to lower it. The main method is ωB97M-V, whose VV10 term is added after convergence, and B2GP-PLYP is a double hybrid. Each species has the spin that is lowest in ωB97M-V, unless all three other functionals put another lower. PBE0, and r²SCAN more so, tend to spread a hole or an extra electron too widely, which makes such ions too stable. An anion counts only if it holds its electron, in ωB97M-V and at its own structure, since the energy of one that doesn't depends on the basis.", "CCSD(T)": "On BHandHLYP's determinant of the same state, in x2c-QZVPPall with diffuse s to f functions (on H, x2c-TZVPPall with diffuse s and p). The empty orbitals are cut to the natural ones with fillings over about 10⁻⁴, and MP2 adds the rest. The valence is correlated, with the outer core of groups 1 to 12 and the filled d shell of groups 13 and 14. It isn't extrapolated to a complete basis.", "shared_terms": "Every method's value includes the same spin–orbit shift, from two-component X2C with Boettger's screening, in a split-valence basis, with 30% exact and 70% non-collinear Slater exchange, whose spin part is scaled where a transition metal's spin would otherwise change. In tests that scaling itself lowered a state by up to 0.14 eV (2% of an ionisation energy), and which states had it isn't recorded. The shift can also miss much of a degenerate level's lowering, which matters most in small radicals of heavy metals. Adiabatic values and thresholds are for 0 K, with the same unscaled zero-point energies. Vertical ones have none. An affinity is positive where the anion lies below the neutral.", "neutrals_whose_search_was_refined_in_PBE0-D3(BJ)_in_dft": ["TiF3", "TiF2"]}, "checks_against_measurements": ["On 24 measured vertical ionisation energies of transition metals' compounds (d⁰ and d¹⁰ halides and oxides, metallocenes and two carbonyls), ωB97M-V is off by a mean of 0.22 eV (2.3%), which passes the limit of 5% that was set beforehand, as do its trends. Its mean signed error is -0.7%, and its largest is 0.64 eV. Its differences between related molecules are 32% off, and 27 of the 30 that are clearly not zero have the right sign. The other methods' mean errors are PBE0-D3(BJ) 3.5% on 24, r²SCAN-D4 4.2% on 24, B2GP-PLYP-D3(BJ) 4.2% on 24, CCSD(T) 1.6% on 16.", "On 23 measured adiabatic ionisation energies of transition metals' compounds (small oxides, carbonyls, Cp compounds and three monofluorides), ωB97M-V is off by a mean of 0.22 eV (2.9%), which passes the limit of 5% that was set beforehand, as do its trends. It had no case like this one, so this counts as unchecked.", "On 36 measured adiabatic electron affinities of transition metals' compounds (mostly oxides and carbonyls, with only two halides), ωB97M-V is off by a mean of 0.20 eV (9.8%), which passes the limit of 12% that was set beforehand, as do its trends. It had no case like this one, so this counts as unchecked.", "On 14 measured vertical detachment energies (two thirds of them of metal halides' closed-shell anions), ωB97M-V is off by a mean of 0.13 eV (2.7%), but that is too few to judge. It gave no value for 1 more. Its mean signed error is -2.0%, and its largest is 0.22 eV. Its differences between related molecules are 17% off, and 5 of the 5 that are clearly not zero have the right sign. The other methods' mean errors are PBE0-D3(BJ) 11.1% on 14, r²SCAN-D4 15.0% on 14, B2GP-PLYP-D3(BJ) 5.4% on 14, CCSD(T) 1.2% on 14.", "On 16 measured thresholds of dissociative ionisation (of halomethanes, three hydrides and three carbonyls), ωB97M-V is off by a mean of 0.25 eV (2.1%), which passes the limit of 3% that was set beforehand, as do its trends. It had no case like this one, so this counts as unchecked.", "Vertical affinities and the other thresholds have no check of their own."], "check_of_the_search": "120 of these molecules, of up to 25 atoms, were drawn at random and calculated again from other starts, with twice the search. Of 63 main-group ones, 59 kept their ionisation energies and adiabatic affinity within 0.05 eV (about 0.5% of an ionisation energy), and in 1 a value changed by over 0.2 eV or only one search found the ion. Of 57 with a transition metal, 54 kept their ionisation energies and adiabatic affinity within 0.05 eV (about 0.5% of an ionisation energy), and in none a value changed by over 0.2 eV or only one search found the ion.", "check_in_a_second_code": "Psi4 1.11 repeated ωB97M-V's single points for 56 small molecules drawn at random, from its own first guess and with no search for the electronic state. Of 99 adiabatic ionisation energies and affinities, 88 agree within 0.02 eV (about 0.2% of an ionisation energy, or 1% of an affinity), and 9 differ by over 0.1 eV. In 8 of those Psi4's total energies are the higher, as they would be if it stopped in a higher state. The median difference is 0.3 meV. ", "doubts": ["Some of these results are doubtful; see the notes after them."], "ionisation": {"vertical_ionisation_energy": {"eV": {"ωB97M-V": 9.87, "PBE0-D3(BJ)": 9.79, "r²SCAN-D4": 9.41, "B2GP-PLYP-D3(BJ)": 9.7, "CCSD(T)": 9.76}, "agreement": "They agree on its sign, and span 0.46 eV (5% of ωB97M-V's).", "of_which_eV": {"spin–orbit": 0.0}}, "adiabatic_ionisation_energy": {"eV": {"ωB97M-V": 9.47, "PBE0-D3(BJ)": 9.37, "r²SCAN-D4": 9.05, "B2GP-PLYP-D3(BJ)": 9.36, "CCSD(T)": 9.4}, "agreement": "They agree on its sign, and span 0.42 eV (4% of ωB97M-V's).", "of_which_eV": {"zero-point": 0.04, "spin–orbit": 0.0}}, "the_ion's_relaxation_from_the_neutral's_structure_in_ωB97M-V_eV": -0.43, "the_orbital_that_is_emptied_in_ωB97M-V": {"percent_on": {"Ti 3d": 74, "Ti 4s": 15, "F 2p": 5, "beyond the free atoms' filled and partly filled shells": 6}, "rms_radius_Å": 1.1, "without_that_electron_it_is_a": "singlet"}}, "attachment": {"vertical_electron_affinity": {"eV": {"ωB97M-V": 0.94, "PBE0-D3(BJ)": 0.77, "r²SCAN-D4": 0.75, "B2GP-PLYP-D3(BJ)": 0.86, "CCSD(T)": 0.98}, "agreement": "They agree on its sign, and span 0.23 eV (24% of ωB97M-V's).", "of_which_eV": {"spin–orbit": 0.0}}, "adiabatic_electron_affinity": {"eV": {"ωB97M-V": 1.07, "PBE0-D3(BJ)": 0.89, "r²SCAN-D4": 0.86, "B2GP-PLYP-D3(BJ)": 0.92, "CCSD(T)": 0.98}, "agreement": "They agree on its sign, and span 0.21 eV (20% of ωB97M-V's).", "of_which_eV": {"zero-point": 0.04, "spin–orbit": 0.0}}, "anion's_vertical_detachment_energy": {"eV": {"ωB97M-V": 1.26, "PBE0-D3(BJ)": 1.13, "r²SCAN-D4": 1.09, "B2GP-PLYP-D3(BJ)": 1.12, "CCSD(T)": 1.2}, "agreement": "They agree on its sign, and span 0.17 eV (13% of ωB97M-V's).", "of_which_eV": {"spin–orbit": 0.0}}, "the_ion's_relaxation_from_the_neutral's_structure_in_ωB97M-V_eV": -0.09, "the_extra_electron's_orbital_in_the_relaxed_anion_in_ωB97M-V": {"percent_on": {"Ti 3d": 66, "Ti 4s": 31}, "rms_radius_Å": 1.6, "without_that_electron_it_is_a": "doublet"}}, "breaking": {"a_threshold_is": "The least energy that an electron has to bring, for two parts at rest in their lowest forms. An ion can appear later than that, since no barrier or rate of breaking is calculated, and attachment happens only at the molecule's resonances, which aren't calculated either. A negative threshold means that the step gives out energy. To break a bond into neutrals or an ion pair, an electron usually has to excite the molecule first, which can take several eV more than the energy given. Only the breaks that are listed were calculated, and another, such as one within a ligand or the loss of H2 or HX, may need less.", "breaks": [{"parts": [{"species": "TiF2", "name": "titanium difluoride", "spins": {"TiF2": "triplet", "TiF2⁺": "doublet", "TiF2⁻": "doublet"}, "in_ωB97M-V_eV": {"adiabatic ionisation energy": 7.85, "adiabatic electron affinity": 1.07}}, {"species": "F", "name": "fluorine atom", "spins": {"F": "doublet", "F⁺": "triplet", "F⁻": "singlet"}, "in_ωB97M-V_eV": {"adiabatic ionisation energy": 17.43, "adiabatic electron affinity": 3.34}}], "thresholds": [{"bond dissociation energy at 0 K": "TiF3 → TiF2 + F", "eV": {"ωB97M-V": 6.29, "PBE0-D3(BJ)": 6.21, "r²SCAN-D4": 6.45, "B2GP-PLYP-D3(BJ)": 6.31, "CCSD(T)": 6.47}, "agreement": "They agree on its sign, and span 0.26 eV (4% of ωB97M-V's).", "of_which_eV": {"zero-point": -0.07, "spin–orbit": 0.0}}, {"dissociative ionisation": "e⁻ + TiF3 → TiF2⁺ + F + 2 e⁻", "eV": {"ωB97M-V": 14.13, "PBE0-D3(BJ)": 14.1, "r²SCAN-D4": 14.33, "B2GP-PLYP-D3(BJ)": 14.2, "CCSD(T)": 14.35}, "agreement": "They agree on its sign, and span 0.25 eV (2% of ωB97M-V's).", "of_which_eV": {"zero-point": -0.05, "spin–orbit": 0.0}, "dissociation_energy_of_TiF3⁺_into_these_in_ωB97M-V_eV": 4.67}, {"dissociative ionisation": "e⁻ + TiF3 → TiF2 + F⁺ + 2 e⁻", "eV": {"ωB97M-V": 23.72, "PBE0-D3(BJ)": 23.64, "r²SCAN-D4": 23.98, "B2GP-PLYP-D3(BJ)": 23.68, "CCSD(T)": 23.8}, "agreement": "They agree on its sign, and span 0.34 eV (1% of ωB97M-V's).", "of_which_eV": {"zero-point": -0.07, "spin–orbit": 0.0}, "dissociation_energy_of_TiF3⁺_into_these_in_ωB97M-V_eV": 14.25}, {"dissociative attachment": "e⁻ + TiF3 → TiF2⁻ + F", "eV": {"ωB97M-V": 5.22, "PBE0-D3(BJ)": 5.37, "r²SCAN-D4": 5.62, "B2GP-PLYP-D3(BJ)": 5.32, "CCSD(T)": 5.37}, "agreement": "They agree on its sign, and span 0.40 eV (8% of ωB97M-V's).", "of_which_eV": {"zero-point": -0.09, "spin–orbit": -0.01}, "dissociation_energy_of_TiF3⁻_into_these_in_ωB97M-V_eV": 6.28}, {"dissociative attachment": "e⁻ + TiF3 → TiF2 + F⁻", "eV": {"ωB97M-V": 2.95, "PBE0-D3(BJ)": 2.99, "r²SCAN-D4": 3.17, "B2GP-PLYP-D3(BJ)": 2.96, "CCSD(T)": 3.13}, "agreement": "They agree on its sign, and span 0.22 eV (7% of ωB97M-V's).", "of_which_eV": {"zero-point": -0.07, "spin–orbit": 0.0}, "dissociation_energy_of_TiF3⁻_into_these_in_ωB97M-V_eV": 4.02}, {"ion pair": "e⁻ + TiF3 → TiF2⁺ + F⁻ + e⁻", "eV": {"ωB97M-V": 10.8, "PBE0-D3(BJ)": 10.88, "r²SCAN-D4": 11.04, "B2GP-PLYP-D3(BJ)": 10.85, "CCSD(T)": 11.01}, "agreement": "They agree on its sign, and span 0.24 eV (2% of ωB97M-V's).", "of_which_eV": {"zero-point": -0.05, "spin–orbit": 0.0}}]}], "notes": ["In ωB97M-V the lowest dissociative ionisation here is e⁻ + TiF3 → TiF2⁺ + F + 2 e⁻, at 14.13 eV. It's the lowest in the other methods too.", "In ωB97M-V the lowest dissociative attachment here is e⁻ + TiF3 → TiF2 + F⁻, at 2.95 eV. It's the lowest in the other methods too."]}, "structures": [{"species": "TiF3", "spin": "doublet", "⟨S²⟩_in_ωB97M-V": 0.75, "in_ωB97X-D3(BJ)": {"parts": [{"part": "Ti", "count": 1, "Hirshfeld_charge_e": 0.78, "Hirshfeld_spin": 0.99}, {"part": "F", "count": 3, "distances_Å": {"Ti–F": 1.778}, "Hirshfeld_charge_e": -0.26, "Hirshfeld_spin": 0.0}], "angles_degrees": {"F–Ti–F": [120]}, "zero_point_energy_eV": 0.164, "harmonic_wavenumbers_cm⁻¹": "111 175 178 659 760 761", "atoms_Å": "Ti 0.000 0.000 0.000; F -0.369 0.842 -1.522; F -1.244 -0.136 1.264; F 1.613 -0.705 0.253"}}, {"species": "TiF3⁺", "spin": "singlet", "starts_relaxed": {"by the learned potential": 22, "by DFT": 7}, "in_ωB97X-D3(BJ)": {"parts": [{"part": "Ti", "count": 1, "Hirshfeld_charge_e": 1.3}, {"part": "F", "count": 3, "distances_Å": {"Ti–F": 1.69}, "Hirshfeld_charge_e": -0.1}], "angles_degrees": {"F–Ti–F": [113, 114]}, "zero_point_energy_eV": 0.201, "harmonic_wavenumbers_cm⁻¹": "146 215 220 831 915 915", "atoms_Å": "Ti 0.000 0.000 0.000; F 0.104 -1.036 1.331; F 0.659 -0.651 -1.414; F -1.535 0.675 -0.216"}}, {"species": "TiF3⁻", "spin": "singlet", "⟨S²⟩_in_ωB97M-V": 0.04, "spins_relaxed": ["singlet", "triplet"], "electronic_energies_of_other_low_spins_over_this_one_eV": {"triplet": {"ωB97M-V": 0.16, "PBE0-D3(BJ)": -0.01, "r²SCAN-D4": 0.12, "B2GP-PLYP-D3(BJ)": 0.05}}, "starts_relaxed": {"by the learned potential": 36, "by DFT": 14}, "in_ωB97X-D3(BJ)": {"parts": [{"part": "Ti", "count": 1, "Hirshfeld_charge_e": 0.09}, {"part": "F", "count": 3, "distances_Å": {"Ti–F": 1.855}, "Hirshfeld_charge_e": -0.37}], "angles_degrees": {"F–Ti–F": [117, 121]}, "zero_point_energy_eV": 0.126, "harmonic_wavenumbers_cm⁻¹": "47 132 154 488 569 638", "atoms_Å": "Ti 0.000 0.000 0.000; F -0.332 0.880 -1.599; F -1.300 -0.140 1.309; F 1.692 -0.724 0.238"}}], "notes_on_the_results": {"doubts": ["CCSD(T) is unsure, since its triples move it by 0.66 eV for the vertical ionisation energy.", "In the reference determinant of CCSD(T), TiF3⁻ is a mixture of spins (⟨S²⟩ is 0.57, against 0.00 for a pure singlet), which makes CCSD(T) less sure."]}, "run_times": ["ωB97X-D3(BJ) relaxations of a neutral species, with its vibrations, and its single points in four functionals and with spin–orbit coupling, and its ions at that structure, its Hartree–Fock orbitals and its dipole in small fields, in PySCF, 3 runs (1 to 4 atoms): 14 to 529 s each on 4 vCPUs (AMD EPYC).", "CCSD(T) in a quadruple-zeta basis, in PySCF, 6 runs (4 atoms): 42 to 333 s each on 16 vCPUs (AMD EPYC, Intel Xeon).", "search over the ions' shapes, conformers and spins, with the learned potential OrbMol-v2, 2 runs (3 to 4 atoms): 17 to 18 s each on 4 vCPUs (AMD EPYC).", "ωB97X-D3(BJ) relaxations of a cation, with its vibrations, and its single points in four functionals and with spin–orbit coupling, in PySCF, 3 runs (1 to 4 atoms): 10 to 158 s each on 4 vCPUs (AMD EPYC).", "ωB97X-D3(BJ) relaxations of an anion, with its vibrations, and its single points in four functionals and with spin–orbit coupling, in PySCF, 3 runs (1 to 4 atoms): 13 to 467 s each on 4 vCPUs (AMD EPYC).", "CCSD(T) in a quadruple-zeta basis, in PySCF, 3 runs (3 atoms): 83 to 332 s each on 8 vCPUs (AMD EPYC, Intel Xeon).", "CCSD(T) in a quadruple-zeta basis, in PySCF, 3 runs (1 atoms): 7 to 8 s each on 4 vCPUs (AMD EPYC).", "a repeat of two charges' ωB97M-V single points, for the orbital between them, in PySCF (4 atoms): 57 s on 4 vCPUs (Intel Xeon)."]}